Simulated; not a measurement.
{"material": "amorphous Hf₀.₈Si₀.₂O₁.₄₅N₀.₃₆ on 4H-SiC", "family": "amorphous insulators on GaN and silicon carbide", "design": {"channel": "4H-SiC", "host": "Hf", "guest": "Si", "share": 0.2, "nitrogen": 0.2}, "what": "one periodic stack of amorphous Hf₀.₈Si₀.₂O₁.₄₅N₀.₃₆ and 4H-SiC(0001), with two interfaces", "formula": "Hf28C120H24N14O61Si127", "method": "Quenched from the melt with the learned potential PET-MAD, and partly relaxed in r²SCAN with the channel's inner planes held. The barriers use this stack's line-up, HSE06 edges for the channel, and dielectric-dependent PBE0 edges for the vibrating glass. The channel is two mirrored halves, whose backs are capped with hydrogen and face each other across a gap.", "check_against_measurements": {"summary": "Barriers for holes were compared with 18 photoemission values from three groups, mostly of simple oxides on GaN. A change of insulator within one group's values was 0.63 eV off, against 1.03 eV for predicting no change, but among the metal oxides alone it was hardly better than predicting no change. Barriers for electrons failed the same check (1.6 eV off, no better than no change), and oxynitrides, the interface's own dipole and the other properties are unchecked.", "properties": {"barrier for holes": {"bar": "missed, with an error in a change of 0.63 eV, where 0.5 was allowed and predicting no change gives 1.03", "least_change_taken_as_resolved": "0.65 eV"}}, "failed": {"barrier for electrons": "an error in a change of 1.63 eV, against a bar of 0.50 and 1.60 for predicting no change"}}, "known_limit": "Against 12 measured cases on GaN and SiC, ten of this method's conduction edges were within about 0.8 eV, as often high as low. MgO's was about 3 eV too low, and that of an oxide of Al and Ti 1.5 eV too high. So a change in the barrier for electrons between insulators was no better than predicting none.", "caveats": ["By our own rule, a cell is partly crystallised if its cations' strongest Bragg peak is over half a perfect crystal's. Glassy ones have 0.15 to 0.4 of it, and some lie between.", "The hybrid's gaps of these glasses can miss those of real films by about 2 eV either way. Silica's is 9.9 eV against a measured 8.9 (Afanas'ev and Stesmans, 2000), and MgO's barriers on GaN are 2.3 eV for holes and 0.1 for electrons, against a measured 1.2 and 2.8 (Supardan and colleagues, 2019)."], "against_photoemission": "This very pair wasn't compared. In the check's HfO₂ on 4H-SiC, the insulator's conduction edge over the channel's valence edge is 0.23 eV above one group's measured value, and the barrier for holes is 0.57 eV above one group's measured value. Nitrogen moves the valence edge, and this design may miss by another amount.", "quench_ps": 13.8, "partly_crystallised": false, "strongest_bragg_peak_of_the_cations": 0.368, "barriers_ev": {"electrons": 0.809, "holes": 1.34}, "r2scan_gap_at_one_k_point_ev": 2.907, "largest_force_left_ev_angstrom": 0.338, "structure_from_learned_potential": {"lattice_angstrom": [[9.228, 5.328, 0.0], [-9.228, 5.328, 0.0], [0.0, 0.0, 43.658]], "sites_fractional": [["Si", 0.9927, 0.5004, 0.6275], ["Si", 0.1686, 0.8385, 0.6274], ["Si", 0.0019, 0.0077, 0.6275], ["Si", 0.1637, 0.3337, 0.6275], ["Si", 0.3258, 0.6654, 0.628], ["Si", 0.3302, 0.1736, 0.628], ["Si", 0.4968, 0.5133, 0.6292], ["Si", 0.666, 0.8413, 0.6277], ["Si", 0.4938, 0.0042, 0.6296], ["Si", 0.6608, 0.3366, 0.6248], ["Si", 0.8281, 0.6741, 0.6277], ["Si", 0.8296, 0.1725, 0.6287], ["C", 0.1619, 0.6676, 0.6136], ["C", 0.3313, 0.0062, 0.6133], ["C", 0.1658, 0.1704, 0.6125], ["C", 0.3285, 0.5021, 0.6134], ["C", 0.4943, 0.8361, 0.615], ["C", 0.4956, 0.342, 0.6138], ["C", 0.6627, 0.6727, 0.613], ["C", 0.8339, 0.0069, 0.6139], ["C", 0.662, 0.1677, 0.6131], ["C", 0.8292, 0.5045, 0.6131], ["C", 0.0004, 0.8387, 0.6137], ["C", 0.998, 0.3366, 0.6139], ["Si", 0.1659, 0.6666, 0.5701], ["Si", 0.3331, 0.0012, 0.5702], ["Si", 0.1667, 0.1669, 0.5697], ["Si", 0.3326, 0.5002, 0.5701], ["Si", 0.4988, 0.834, 0.5707], ["Si", 0.4988, 0.3352, 0.5701], ["Si", 0.6657, 0.6673, 0.5701], ["Si", 0.8336, 0.0013, 0.5703], ["Si", 0.6656, 0.1659, 0.57], ["Si", 0.8329, 0.5009, 0.5698], ["Si", 0.0004, 0.8347, 0.5703], ["Si", 0.9997, 0.3338, 0.5703], ["C", 0.1667, 0.5, 0.5557], ["C", 0.3333, 0.8333, 0.5557], ["C", 0.1667, 1.0, 0.5557], ["C", 0.3333, 0.3333, 0.5557], ["C", 0.5, 0.6667, 0.5557], ["C", 0.5, 0.1667, 0.5557], ["C", 0.6667, 0.5, 0.5557], ["C", 0.8333, 0.8333, 0.5557], ["C", 0.6667, 1.0, 0.5557], ["C", 0.8333, 0.3333, 0.5557], ["C", 0.0, 0.6667, 0.5557], ["C", 0.0, 0.1667, 0.5557], ["Si", 0.1667, 0.5, 0.5124], ["Si", 0.3333, 0.8333, 0.5124], ["Si", 0.1667, 1.0, 0.5124], ["Si", 0.3333, 0.3333, 0.5124], ["Si", 0.5, 0.6667, 0.5124], ["Si", 0.5, 0.1667, 0.5124], ["Si", 0.6667, 0.5, 0.5124], ["Si", 0.8333, 0.8333, 0.5124], ["Si", 0.6667, 1.0, 0.5124], ["Si", 0.8333, 0.3333, 0.5124], ["Si", 0.0, 0.6667, 0.5124], ["Si", 0.0, 0.1667, 0.5124], ["C", 0.1667, 0.6667, 0.4979], ["C", 0.3333, 0.0, 0.4979], ["C", 0.1667, 0.1667, 0.4979], ["C", 0.3333, 0.5, 0.4979], ["C", 0.5, 0.8333, 0.4979], ["C", 0.5, 0.3333, 0.4979], ["C", 0.6667, 0.6667, 0.4979], ["C", 0.8333, 0.0, 0.4979], ["C", 0.6667, 0.1667, 0.4979], ["C", 0.8333, 0.5, 0.4979], ["C", 0.0, 0.8333, 0.4979], ["C", 0.0, 0.3333, 0.4979], ["Si", 0.1667, 0.6667, 0.4547], ["Si", 0.3333, 0.0, 0.4547], ["Si", 0.1667, 0.1667, 0.4547], ["Si", 0.3333, 0.5, 0.4547], ["Si", 0.5, 0.8333, 0.4547], ["Si", 0.5, 0.3333, 0.4547], ["Si", 0.6667, 0.6667, 0.4547], ["Si", 0.8333, 0.0, 0.4547], ["Si", 0.6667, 0.1667, 0.4547], ["Si", 0.8333, 0.5, 0.4547], ["Si", 0.0, 0.8333, 0.4547], ["Si", 0.0, 0.3333, 0.4547], ["C", 1.0, 0.5, 0.4404], ["C", 0.1667, 0.8333, 0.4404], ["C", 0.0, 0.0, 0.4404], ["C", 0.1667, 0.3333, 0.4404], ["C", 0.3333, 0.6667, 0.4404], ["C", 0.3333, 0.1667, 0.4404], ["C", 0.5, 0.5, 0.4404], ["C", 0.6667, 0.8333, 0.4404], ["C", 0.5, 1.0, 0.4404], ["C", 0.6667, 0.3333, 0.4404], ["C", 0.8333, 0.6667, 0.4404], ["C", 0.8333, 0.1667, 0.4404], ["Si", 1.0, 0.5, 0.397], ["Si", 0.1667, 0.8333, 0.397], ["Si", 0.0, 0.0, 0.397], ["Si", 0.1667, 0.3333, 0.397], ["Si", 0.3333, 0.6667, 0.397], ["Si", 0.3333, 0.1667, 0.397], ["Si", 0.5, 0.5, 0.397], ["Si", 0.6667, 0.8333, 0.397], ["Si", 0.5, 1.0, 0.397], ["Si", 0.6667, 0.3333, 0.397], ["Si", 0.8333, 0.6667, 0.397], ["Si", 0.8333, 0.1667, 0.397], ["C", 0.1667, 0.6667, 0.3826], ["C", 0.3333, 0.0, 0.3826], ["C", 0.1667, 0.1667, 0.3826], ["C", 0.3333, 0.5, 0.3826], ["C", 0.5, 0.8333, 0.3826], ["C", 0.5, 0.3333, 0.3826], ["C", 0.6667, 0.6667, 0.3826], ["C", 0.8333, 0.0, 0.3826], ["C", 0.6667, 0.1667, 0.3826], ["C", 0.8333, 0.5, 0.3826], ["C", 0.0, 0.8333, 0.3826], ["C", 0.0, 0.3333, 0.3826], ["H", 0.1667, 0.6667, 0.3581], ["H", 0.3333, 0.0, 0.3581], ["H", 0.1667, 0.1667, 0.3581], ["H", 0.3333, 0.5, 0.3581], ["H", 0.5, 0.8333, 0.3581], ["H", 0.5, 0.3333, 0.3581], ["H", 0.6667, 0.6667, 0.3581], ["H", 0.8333, 0.0, 0.3581], ["H", 0.6667, 0.1667, 0.3581], ["H", 0.8333, 0.5, 0.3581], ["H", 0.0, 0.8333, 0.3581], ["H", 0.0, 0.3333, 0.3581], ["Si", 0.0016, 0.4969, 0.9999], ["Si", 0.1694, 0.8325, 0.9991], ["Si", 0.001, 0.9969, 0.9996], ["Si", 0.1672, 0.3324, 0.001], ["Si", 0.3403, 0.666, 0.9998], ["Si", 0.3334, 0.1645, 0.9999], ["Si", 0.5026, 0.4984, 0.9996], ["Si", 0.6713, 0.8349, 0.999], ["Si", 0.5056, 0.9978, 0.9994], ["Si", 0.6685, 0.3302, 0.0007], ["Si", 0.8379, 0.6606, 0.9991], ["Si", 0.8364, 0.1656, 0.9999], ["C", 0.1706, 0.6648, 0.0133], ["C", 0.337, 0.9993, 0.0141], ["C", 0.1672, 0.1654, 0.0142], ["C", 0.336, 0.498, 0.014], ["C", 0.5046, 0.8317, 0.0144], ["C", 0.5007, 0.3321, 0.0142], ["C", 0.6704, 0.666, 0.0125], ["C", 0.8353, 0.9985, 0.014], ["C", 0.6692, 0.1641, 0.0147], ["C", 0.8361, 0.4972, 0.0152], ["C", 0.0009, 0.83, 0.0139], ["C", 0.0024, 0.3323, 0.015], ["Si", 0.1673, 0.6665, 0.0571], ["Si", 0.3341, 0.0, 0.0573], ["Si", 0.1666, 0.1664, 0.0576], ["Si", 0.3338, 0.4996, 0.0577], ["Si", 0.5009, 0.8334, 0.0576], ["Si", 0.5, 0.3332, 0.0576], ["Si", 0.6675, 0.6667, 0.057], ["Si", 0.8333, 0.9995, 0.0575], ["Si", 0.667, 0.1661, 0.0576], ["Si", 0.8341, 0.4997, 0.0579], ["Si", 0.9999, 0.8325, 0.0573], ["Si", 0.0001, 0.3332, 0.0579], ["C", 0.1667, 0.5, 0.072], ["C", 0.3333, 0.8333, 0.072], ["C", 0.1667, 1.0, 0.072], ["C", 0.3333, 0.3333, 0.072], ["C", 0.5, 0.6667, 0.072], ["C", 0.5, 0.1667, 0.072], ["C", 0.6667, 0.5, 0.072], ["C", 0.8333, 0.8333, 0.072], ["C", 0.6667, 1.0, 0.072], ["C", 0.8333, 0.3333, 0.072], ["C", 0.0, 0.6667, 0.072], ["C", 0.0, 0.1667, 0.072], ["Si", 0.1667, 0.5, 0.1153], ["Si", 0.3333, 0.8333, 0.1153], ["Si", 0.1667, 1.0, 0.1153], ["Si", 0.3333, 0.3333, 0.1153], ["Si", 0.5, 0.6667, 0.1153], ["Si", 0.5, 0.1667, 0.1153], ["Si", 0.6667, 0.5, 0.1153], ["Si", 0.8333, 0.8333, 0.1153], ["Si", 0.6667, 1.0, 0.1153], ["Si", 0.8333, 0.3333, 0.1153], ["Si", 0.0, 0.6667, 0.1153], ["Si", 0.0, 0.1667, 0.1153], ["C", 0.1667, 0.6667, 0.1298], ["C", 0.3333, 0.0, 0.1298], ["C", 0.1667, 0.1667, 0.1298], ["C", 0.3333, 0.5, 0.1298], ["C", 0.5, 0.8333, 0.1298], ["C", 0.5, 0.3333, 0.1298], ["C", 0.6667, 0.6667, 0.1298], ["C", 0.8333, 0.0, 0.1298], ["C", 0.6667, 0.1667, 0.1298], ["C", 0.8333, 0.5, 0.1298], ["C", 0.0, 0.8333, 0.1298], ["C", 0.0, 0.3333, 0.1298], ["Si", 0.1667, 0.6667, 0.173], ["Si", 0.3333, 0.0, 0.173], ["Si", 0.1667, 0.1667, 0.173], ["Si", 0.3333, 0.5, 0.173], ["Si", 0.5, 0.8333, 0.173], ["Si", 0.5, 0.3333, 0.173], ["Si", 0.6667, 0.6667, 0.173], ["Si", 0.8333, 0.0, 0.173], ["Si", 0.6667, 0.1667, 0.173], ["Si", 0.8333, 0.5, 0.173], ["Si", 0.0, 0.8333, 0.173], ["Si", 0.0, 0.3333, 0.173], ["C", 1.0, 0.5, 0.1873], ["C", 0.1667, 0.8333, 0.1873], ["C", 0.0, 0.0, 0.1873], ["C", 0.1667, 0.3333, 0.1873], ["C", 0.3333, 0.6667, 0.1873], ["C", 0.3333, 0.1667, 0.1873], ["C", 0.5, 0.5, 0.1873], ["C", 0.6667, 0.8333, 0.1873], ["C", 0.5, 1.0, 0.1873], ["C", 0.6667, 0.3333, 0.1873], ["C", 0.8333, 0.6667, 0.1873], ["C", 0.8333, 0.1667, 0.1873], ["Si", 1.0, 0.5, 0.2307], ["Si", 0.1667, 0.8333, 0.2307], ["Si", 0.0, 0.0, 0.2307], ["Si", 0.1667, 0.3333, 0.2307], ["Si", 0.3333, 0.6667, 0.2307], ["Si", 0.3333, 0.1667, 0.2307], ["Si", 0.5, 0.5, 0.2307], ["Si", 0.6667, 0.8333, 0.2307], ["Si", 0.5, 1.0, 0.2307], ["Si", 0.6667, 0.3333, 0.2307], ["Si", 0.8333, 0.6667, 0.2307], ["Si", 0.8333, 0.1667, 0.2307], ["C", 0.1667, 0.6667, 0.2451], ["C", 0.3333, 0.0, 0.2451], ["C", 0.1667, 0.1667, 0.2451], ["C", 0.3333, 0.5, 0.2451], ["C", 0.5, 0.8333, 0.2451], ["C", 0.5, 0.3333, 0.2451], ["C", 0.6667, 0.6667, 0.2451], ["C", 0.8333, 0.0, 0.2451], ["C", 0.6667, 0.1667, 0.2451], ["C", 0.8333, 0.5, 0.2451], ["C", 0.0, 0.8333, 0.2451], ["C", 0.0, 0.3333, 0.2451], ["H", 0.1667, 0.6667, 0.2696], ["H", 0.3333, 0.0, 0.2696], ["H", 0.1667, 0.1667, 0.2696], ["H", 0.3333, 0.5, 0.2696], ["H", 0.5, 0.8333, 0.2696], ["H", 0.5, 0.3333, 0.2696], ["H", 0.6667, 0.6667, 0.2696], ["H", 0.8333, 0.0, 0.2696], ["H", 0.6667, 0.1667, 0.2696], ["H", 0.8333, 0.5, 0.2696], ["H", 0.0, 0.8333, 0.2696], ["H", 0.0, 0.3333, 0.2696], ["O", 0.6618, 0.698, 0.7269], ["Hf", 0.7913, 0.5011, 0.8234], ["N", 0.5016, 0.3223, 0.9056], ["N", 0.6733, 0.3354, 0.9617], ["O", 0.8444, 0.3292, 0.8164], ["O", 0.6773, 0.8554, 0.6645], ["Hf", 0.4771, 0.9671, 0.8709], ["O", 0.1446, 0.584, 0.8398], ["O", 0.8424, 0.0071, 0.897], ["O", 0.1773, 0.1695, 0.9059], ["Hf", 0.0232, 0.1781, 0.8797], ["O", 0.1789, 0.8262, 0.6651], ["N", 0.829, 0.6922, 0.6659], ["Hf", 0.0595, 0.3844, 0.817], ["O", 0.4446, 0.7911, 0.7888], ["O", 0.1561, 0.3403, 0.9618], ["O", 0.4893, 0.545, 0.6666], ["O", 0.2903, 0.1533, 0.7762], ["O", 0.3265, 0.4718, 0.7161], ["Hf", 0.2174, 0.0435, 0.8197], ["Si", 0.1695, 0.1775, 0.6834], ["O", 0.7735, 0.4595, 0.7761], ["Si", 0.8277, 0.4799, 0.9475], ["Hf", 0.9672, 0.1632, 0.7463], ["Hf", 0.5943, 0.8503, 0.7486], ["O", 0.971, 0.4957, 0.6655], ["O", 0.5765, 0.1687, 0.791], ["Hf", 0.8541, 0.7944, 0.8739], ["O", 0.3684, 0.5108, 0.9081], ["N", 0.1739, 0.8368, 0.9603], ["O", 0.5847, 0.2271, 0.7121], ["O", 0.6788, 0.6703, 0.8997], ["O", 0.2985, 0.0127, 0.7254], ["Si", 0.0, 0.3278, 0.9469], ["O", 0.7913, 0.9846, 0.7275], ["O", 0.0115, 0.852, 0.9021], ["O", 0.9117, 0.3066, 0.7315], ["O", 0.6743, 0.8401, 0.9602], ["Hf", 0.8011, 0.831, 0.6952], ["O", 0.7223, 0.8274, 0.8415], ["O", 0.811, 0.4629, 0.9103], ["O", 0.8535, 0.5173, 0.7153], ["N", 0.3289, 0.1703, 0.9602], ["O", 0.1229, 0.3183, 0.779], ["Hf", 0.47, 0.159, 0.7535], ["Hf", 0.685, 0.5915, 0.7648], ["O", 0.4471, 0.5512, 0.7777], ["Hf", 0.337, 0.3289, 0.9313], ["O", 0.1598, 0.3703, 0.8566], ["Hf", 0.2645, 0.7598, 0.8106], ["Hf", 0.5019, 0.1591, 0.9386], ["O", 0.025, 0.981, 0.8415], ["O", 0.3129, 0.9433, 0.8414], ["O", 0.0065, 0.993, 0.9625], ["O", 0.6395, 0.3189, 0.6626], ["Hf", 0.4816, 0.3908, 0.8611], ["O", 0.5226, 0.8444, 0.9076], ["Hf", 0.3184, 0.8079, 0.9361], ["Hf", 0.537, 0.6922, 0.8159], ["N", 0.9825, 0.4735, 0.9597], ["Hf", 0.2806, 0.5796, 0.8726], ["N", 0.4765, 0.0189, 0.6688], ["Hf", 0.1008, 0.9351, 0.7507], ["Hf", 0.9717, 0.5795, 0.7555], ["O", 0.1462, 0.718, 0.7238], ["Hf", 0.3198, 0.3679, 0.7545], ["Si", 0.4895, 0.1798, 0.6797], ["O", 0.6324, 0.0659, 0.8396], ["O", 0.2201, 0.6742, 0.9023], ["O", 0.8393, 0.6308, 0.9615], ["N", 0.6584, 0.3665, 0.8558], ["O", 0.109, 0.5721, 0.7863], ["O", 0.2002, 0.8843, 0.7878], ["O", 0.9008, 0.6738, 0.8478], ["N", 0.5173, 0.9954, 0.9599], ["N", 0.3325, 0.1844, 0.6691], ["Hf", 0.8627, 0.9773, 0.8121], ["O", 0.9936, 0.8587, 0.7109], ["O", 0.417, 0.7709, 0.8476], ["Si", 0.7041, 0.1614, 0.8091], ["O", 0.3309, 0.2266, 0.8406], ["O", 0.0098, 0.3122, 0.9102], ["N", 0.921, 0.7304, 0.7649], ["O", 0.8275, 0.1931, 0.6657], ["Si", 0.4011, 0.595, 0.6904], ["Hf", 0.1384, 0.9758, 0.9334], ["N", 0.8552, 0.1723, 0.9606], ["O", 0.3475, 0.9842, 0.9084], ["O", 0.3132, 0.648, 0.6662], ["O", 0.0023, 0.0221, 0.7773], ["O", 0.4388, 0.547, 0.8493], ["N", 0.135, 0.174, 0.7217], ["O", 0.7013, 0.8022, 0.783], ["O", 0.5029, 0.9734, 0.7393], ["O", 0.6401, 0.554, 0.8125], ["O", 0.7732, 0.0847, 0.7864], ["Hf", 0.3491, 0.8691, 0.7046], ["O", 0.4937, 0.5032, 0.961], ["Si", 0.6707, 0.3297, 0.8928], ["Hf", 0.9932, 0.6871, 0.6884], ["Hf", 0.8087, 0.3246, 0.6959], ["N", 0.6444, 0.1587, 0.9021], ["O", 0.3612, 0.6722, 0.962], ["O", 0.0235, 0.0335, 0.6657], ["O", 0.9401, 0.1671, 0.8355], ["Hf", 0.5483, 0.6757, 0.9296], ["Hf", 0.7117, 0.0317, 0.9285], ["O", 0.5117, 0.3722, 0.7494], ["O", 0.4561, 0.7461, 0.7117], ["O", 0.1679, 0.3141, 0.665]]}, "structure_after_r2scan": {"lattice_angstrom": [[9.228, 5.328, 0.0], [-9.228, 5.328, 0.0], [0.0, 0.0, 43.658]], "sites_fractional": [["Si", 0.9935, 0.4978, 0.6274], ["Si", 0.1691, 0.8355, 0.6272], ["Si", 0.0025, 0.0053, 0.6272], ["Si", 0.1651, 0.3318, 0.6275], ["Si", 0.3277, 0.6632, 0.6284], ["Si", 0.3315, 0.1707, 0.6277], ["Si", 0.498, 0.5103, 0.6291], ["Si", 0.6666, 0.8383, 0.6276], ["Si", 0.495, 0.0018, 0.6294], ["Si", 0.6616, 0.3341, 0.625], ["Si", 0.8294, 0.6718, 0.6275], ["Si", 0.8305, 0.1703, 0.6286], ["C", 0.1633, 0.6651, 0.6138], ["C", 0.3321, 0.0036, 0.6132], ["C", 0.1667, 0.1685, 0.6124], ["C", 0.3296, 0.5002, 0.6136], ["C", 0.4953, 0.8338, 0.615], ["C", 0.4969, 0.3399, 0.6138], ["C", 0.6635, 0.6703, 0.6129], ["C", 0.8343, 0.0047, 0.6139], ["C", 0.6632, 0.1662, 0.613], ["C", 0.8296, 0.5018, 0.6131], ["C", 0.0015, 0.8371, 0.6135], ["C", 0.9993, 0.3345, 0.6139], ["Si", 0.1661, 0.6659, 0.5702], ["Si", 0.333, 0.0007, 0.5701], ["Si", 0.1669, 0.1666, 0.5696], ["Si", 0.3328, 0.5, 0.5702], ["Si", 0.4989, 0.8334, 0.5708], ["Si", 0.4991, 0.335, 0.5701], ["Si", 0.6658, 0.6668, 0.5701], ["Si", 0.8337, 0.001, 0.5703], ["Si", 0.6658, 0.1656, 0.5701], ["Si", 0.8327, 0.5004, 0.5699], ["Si", 0.0006, 0.8343, 0.5702], ["Si", 1.0, 0.3334, 0.5703], ["C", 0.1667, 0.5, 0.5557], ["C", 0.3333, 0.8333, 0.5557], ["C", 0.1667, 1.0, 0.5557], ["C", 0.3333, 0.3333, 0.5557], ["C", 0.5, 0.6667, 0.5557], ["C", 0.5, 0.1667, 0.5557], ["C", 0.6667, 0.5, 0.5557], ["C", 0.8333, 0.8333, 0.5557], ["C", 0.6667, 1.0, 0.5557], ["C", 0.8333, 0.3333, 0.5557], ["C", 0.0, 0.6667, 0.5557], ["C", 0.0, 0.1667, 0.5557], ["Si", 0.1667, 0.5, 0.5124], ["Si", 0.3333, 0.8333, 0.5124], ["Si", 0.1667, 1.0, 0.5124], ["Si", 0.3333, 0.3333, 0.5124], ["Si", 0.5, 0.6667, 0.5124], ["Si", 0.5, 0.1667, 0.5124], ["Si", 0.6667, 0.5, 0.5124], ["Si", 0.8333, 0.8333, 0.5124], ["Si", 0.6667, 1.0, 0.5124], ["Si", 0.8333, 0.3333, 0.5124], ["Si", 0.0, 0.6667, 0.5124], ["Si", 0.0, 0.1667, 0.5124], ["C", 0.1667, 0.6667, 0.4979], ["C", 0.3333, 0.0, 0.4979], ["C", 0.1667, 0.1667, 0.4979], ["C", 0.3333, 0.5, 0.4979], ["C", 0.5, 0.8333, 0.4979], ["C", 0.5, 0.3333, 0.4979], ["C", 0.6667, 0.6667, 0.4979], ["C", 0.8333, 0.0, 0.4979], ["C", 0.6667, 0.1667, 0.4979], ["C", 0.8333, 0.5, 0.4979], ["C", 0.0, 0.8333, 0.4979], ["C", 0.0, 0.3333, 0.4979], ["Si", 0.1667, 0.6667, 0.4547], ["Si", 0.3333, 0.0, 0.4547], ["Si", 0.1667, 0.1667, 0.4547], ["Si", 0.3333, 0.5, 0.4547], ["Si", 0.5, 0.8333, 0.4547], ["Si", 0.5, 0.3333, 0.4547], ["Si", 0.6667, 0.6667, 0.4547], ["Si", 0.8333, 0.0, 0.4547], ["Si", 0.6667, 0.1667, 0.4547], ["Si", 0.8333, 0.5, 0.4547], ["Si", 0.0, 0.8333, 0.4547], ["Si", 0.0, 0.3333, 0.4547], ["C", 1.0, 0.5, 0.4404], ["C", 0.1667, 0.8333, 0.4404], ["C", 0.0, 0.0, 0.4404], ["C", 0.1667, 0.3333, 0.4404], ["C", 0.3333, 0.6667, 0.4404], ["C", 0.3333, 0.1667, 0.4404], ["C", 0.5, 0.5, 0.4404], ["C", 0.6667, 0.8333, 0.4404], ["C", 0.5, 1.0, 0.4404], ["C", 0.6667, 0.3333, 0.4404], ["C", 0.8333, 0.6667, 0.4404], ["C", 0.8333, 0.1667, 0.4404], ["Si", 1.0, 0.5, 0.397], ["Si", 0.1667, 0.8333, 0.397], ["Si", 0.0, 0.0, 0.397], ["Si", 0.1667, 0.3333, 0.397], ["Si", 0.3333, 0.6667, 0.397], ["Si", 0.3333, 0.1667, 0.397], ["Si", 0.5, 0.5, 0.397], ["Si", 0.6667, 0.8333, 0.397], ["Si", 0.5, 1.0, 0.397], ["Si", 0.6667, 0.3333, 0.397], ["Si", 0.8333, 0.6667, 0.397], ["Si", 0.8333, 0.1667, 0.397], ["C", 0.1667, 0.6667, 0.3826], ["C", 0.3333, 0.0, 0.3826], ["C", 0.1667, 0.1667, 0.3826], ["C", 0.3333, 0.5, 0.3826], ["C", 0.5, 0.8333, 0.3826], ["C", 0.5, 0.3333, 0.3826], ["C", 0.6667, 0.6667, 0.3826], ["C", 0.8333, 0.0, 0.3826], ["C", 0.6667, 0.1667, 0.3826], ["C", 0.8333, 0.5, 0.3826], ["C", 0.0, 0.8333, 0.3826], ["C", 0.0, 0.3333, 0.3826], ["H", 0.1667, 0.6667, 0.3581], ["H", 0.3333, 0.0, 0.3581], ["H", 0.1667, 0.1667, 0.3581], ["H", 0.3333, 0.5, 0.3581], ["H", 0.5, 0.8333, 0.3581], ["H", 0.5, 0.3333, 0.3581], ["H", 0.6667, 0.6667, 0.3581], ["H", 0.8333, 0.0, 0.3581], ["H", 0.6667, 0.1667, 0.3581], ["H", 0.8333, 0.5, 0.3581], ["H", 0.0, 0.8333, 0.3581], ["H", 0.0, 0.3333, 0.3581], ["Si", 0.0012, 0.4972, 0.0001], ["Si", 0.1686, 0.8316, 0.9986], ["Si", 0.001, 0.9961, 0.9993], ["Si", 0.1669, 0.3325, 0.0013], ["Si", 0.3384, 0.665, 0.0002], ["Si", 0.3329, 0.1644, 0.9999], ["Si", 0.5029, 0.4989, 0.0], ["Si", 0.671, 0.8341, 0.9995], ["Si", 0.5039, 0.9962, 0.9997], ["Si", 0.6683, 0.3302, 0.001], ["Si", 0.837, 0.6599, 0.9992], ["Si", 0.8373, 0.1659, 1.0], ["C", 0.1695, 0.6647, 0.0134], ["C", 0.3357, 0.9984, 0.014], ["C", 0.1663, 0.165, 0.0141], ["C", 0.3356, 0.4977, 0.0143], ["C", 0.5037, 0.8307, 0.0147], ["C", 0.5006, 0.332, 0.0143], ["C", 0.6708, 0.6659, 0.0128], ["C", 0.8358, 0.9984, 0.0139], ["C", 0.669, 0.1636, 0.0146], ["C", 0.8358, 0.4972, 0.0153], ["C", 0.0005, 0.8294, 0.0136], ["C", 0.0024, 0.3327, 0.0152], ["Si", 0.167, 0.6664, 0.0572], ["Si", 0.3337, 0.9997, 0.0572], ["Si", 0.1664, 0.1662, 0.0575], ["Si", 0.3336, 0.4995, 0.0577], ["Si", 0.5008, 0.8332, 0.0576], ["Si", 0.4998, 0.3329, 0.0576], ["Si", 0.6677, 0.6667, 0.0571], ["Si", 0.8334, 0.9995, 0.0574], ["Si", 0.6669, 0.1658, 0.0576], ["Si", 0.834, 0.4997, 0.0579], ["Si", 0.9999, 0.8323, 0.0571], ["Si", 0.0001, 0.3333, 0.058], ["C", 0.1667, 0.5, 0.072], ["C", 0.3333, 0.8333, 0.072], ["C", 0.1667, 1.0, 0.072], ["C", 0.3333, 0.3333, 0.072], ["C", 0.5, 0.6667, 0.072], ["C", 0.5, 0.1667, 0.072], ["C", 0.6667, 0.5, 0.072], ["C", 0.8333, 0.8333, 0.072], ["C", 0.6667, 1.0, 0.072], ["C", 0.8333, 0.3333, 0.072], ["C", 0.0, 0.6667, 0.072], ["C", 0.0, 0.1667, 0.072], ["Si", 0.1667, 0.5, 0.1153], ["Si", 0.3333, 0.8333, 0.1153], ["Si", 0.1667, 1.0, 0.1153], ["Si", 0.3333, 0.3333, 0.1153], ["Si", 0.5, 0.6667, 0.1153], ["Si", 0.5, 0.1667, 0.1153], ["Si", 0.6667, 0.5, 0.1153], ["Si", 0.8333, 0.8333, 0.1153], ["Si", 0.6667, 1.0, 0.1153], ["Si", 0.8333, 0.3333, 0.1153], ["Si", 0.0, 0.6667, 0.1153], ["Si", 0.0, 0.1667, 0.1153], ["C", 0.1667, 0.6667, 0.1298], ["C", 0.3333, 0.0, 0.1298], ["C", 0.1667, 0.1667, 0.1298], ["C", 0.3333, 0.5, 0.1298], ["C", 0.5, 0.8333, 0.1298], ["C", 0.5, 0.3333, 0.1298], ["C", 0.6667, 0.6667, 0.1298], ["C", 0.8333, 0.0, 0.1298], ["C", 0.6667, 0.1667, 0.1298], ["C", 0.8333, 0.5, 0.1298], ["C", 0.0, 0.8333, 0.1298], ["C", 0.0, 0.3333, 0.1298], ["Si", 0.1667, 0.6667, 0.173], ["Si", 0.3333, 0.0, 0.173], ["Si", 0.1667, 0.1667, 0.173], ["Si", 0.3333, 0.5, 0.173], ["Si", 0.5, 0.8333, 0.173], ["Si", 0.5, 0.3333, 0.173], ["Si", 0.6667, 0.6667, 0.173], ["Si", 0.8333, 0.0, 0.173], ["Si", 0.6667, 0.1667, 0.173], ["Si", 0.8333, 0.5, 0.173], ["Si", 0.0, 0.8333, 0.173], ["Si", 0.0, 0.3333, 0.173], ["C", 1.0, 0.5, 0.1873], ["C", 0.1667, 0.8333, 0.1873], ["C", 0.0, 0.0, 0.1873], ["C", 0.1667, 0.3333, 0.1873], ["C", 0.3333, 0.6667, 0.1873], ["C", 0.3333, 0.1667, 0.1873], ["C", 0.5, 0.5, 0.1873], ["C", 0.6667, 0.8333, 0.1873], ["C", 0.5, 1.0, 0.1873], ["C", 0.6667, 0.3333, 0.1873], ["C", 0.8333, 0.6667, 0.1873], ["C", 0.8333, 0.1667, 0.1873], ["Si", 1.0, 0.5, 0.2307], ["Si", 0.1667, 0.8333, 0.2307], ["Si", 0.0, 0.0, 0.2307], ["Si", 0.1667, 0.3333, 0.2307], ["Si", 0.3333, 0.6667, 0.2307], ["Si", 0.3333, 0.1667, 0.2307], ["Si", 0.5, 0.5, 0.2307], ["Si", 0.6667, 0.8333, 0.2307], ["Si", 0.5, 1.0, 0.2307], ["Si", 0.6667, 0.3333, 0.2307], ["Si", 0.8333, 0.6667, 0.2307], ["Si", 0.8333, 0.1667, 0.2307], ["C", 0.1667, 0.6667, 0.2451], ["C", 0.3333, 0.0, 0.2451], ["C", 0.1667, 0.1667, 0.2451], ["C", 0.3333, 0.5, 0.2451], ["C", 0.5, 0.8333, 0.2451], ["C", 0.5, 0.3333, 0.2451], ["C", 0.6667, 0.6667, 0.2451], ["C", 0.8333, 0.0, 0.2451], ["C", 0.6667, 0.1667, 0.2451], ["C", 0.8333, 0.5, 0.2451], ["C", 0.0, 0.8333, 0.2451], ["C", 0.0, 0.3333, 0.2451], ["H", 0.1667, 0.6667, 0.2696], ["H", 0.3333, 0.0, 0.2696], ["H", 0.1667, 0.1667, 0.2696], ["H", 0.3333, 0.5, 0.2696], ["H", 0.5, 0.8333, 0.2696], ["H", 0.5, 0.3333, 0.2696], ["H", 0.6667, 0.6667, 0.2696], ["H", 0.8333, 0.0, 0.2696], ["H", 0.6667, 0.1667, 0.2696], ["H", 0.8333, 0.5, 0.2696], ["H", 0.0, 0.8333, 0.2696], ["H", 0.0, 0.3333, 0.2696], ["O", 0.6746, 0.6941, 0.726], ["Hf", 0.7838, 0.4682, 0.8219], ["N", 0.5022, 0.3214, 0.9061], ["N", 0.6733, 0.3345, 0.962], ["O", 0.8472, 0.3017, 0.8178], ["O", 0.6772, 0.8488, 0.6644], ["Hf", 0.4655, 0.9376, 0.8723], ["O", 0.156, 0.5692, 0.8385], ["O", 0.8454, 0.021, 0.8985], ["O", 0.1829, 0.1761, 0.9071], ["Hf", 0.0278, 0.1791, 0.8817], ["O", 0.1792, 0.8211, 0.6648], ["N", 0.8345, 0.6904, 0.6657], ["Hf", 0.0674, 0.3654, 0.8169], ["O", 0.4562, 0.7733, 0.7862], ["O", 0.1581, 0.3433, 0.9622], ["O", 0.4909, 0.5389, 0.6667], ["O", 0.2891, 0.1335, 0.776], ["O", 0.3369, 0.4722, 0.7178], ["Hf", 0.2229, 0.0144, 0.8188], ["Si", 0.1736, 0.1745, 0.6828], ["O", 0.7906, 0.4416, 0.7744], ["Si", 0.8261, 0.4781, 0.9474], ["Hf", 0.9736, 0.1562, 0.7443], ["Hf", 0.605, 0.8492, 0.7488], ["O", 0.9714, 0.4919, 0.6653], ["O", 0.5802, 0.1592, 0.7924], ["Hf", 0.8638, 0.7659, 0.8701], ["O", 0.3731, 0.5189, 0.9102], ["N", 0.1736, 0.8344, 0.9594], ["O", 0.5866, 0.2212, 0.7123], ["O", 0.701, 0.6758, 0.901], ["O", 0.306, 0.0059, 0.7239], ["Si", 0.0029, 0.331, 0.947], ["O", 0.795, 0.9836, 0.7255], ["O", 0.024, 0.8771, 0.8973], ["O", 0.9223, 0.3109, 0.7308], ["O", 0.6762, 0.84, 0.961], ["Hf", 0.808, 0.8321, 0.6943], ["O", 0.7348, 0.807, 0.8406], ["O", 0.8091, 0.46, 0.91], ["O", 0.8511, 0.5124, 0.7149], ["N", 0.3289, 0.1703, 0.9602], ["O", 0.1112, 0.2895, 0.7783], ["Hf", 0.4747, 0.1493, 0.7542], ["Hf", 0.7208, 0.5921, 0.7618], ["O", 0.3985, 0.5018, 0.7873], ["Hf", 0.3414, 0.3346, 0.9324], ["O", 0.1721, 0.3611, 0.8568], ["Hf", 0.2762, 0.7399, 0.8083], ["Hf", 0.5025, 0.1576, 0.9389], ["O", 0.0208, 0.9258, 0.8335], ["O", 0.3114, 0.9118, 0.8405], ["O", 0.009, 0.9908, 0.9621], ["O", 0.6394, 0.3143, 0.6628], ["Hf", 0.4666, 0.3582, 0.8611], ["O", 0.538, 0.8431, 0.9087], ["Hf", 0.3233, 0.8088, 0.9365], ["Hf", 0.5421, 0.6667, 0.8148], ["N", 0.9823, 0.4747, 0.9597], ["Hf", 0.2968, 0.5744, 0.871], ["N", 0.4792, 0.015, 0.6687], ["Hf", 0.1091, 0.9224, 0.75], ["Hf", 0.9868, 0.5541, 0.7537], ["O", 0.1527, 0.7045, 0.7223], ["Hf", 0.3208, 0.3538, 0.7554], ["Si", 0.49, 0.174, 0.6802], ["O", 0.626, 0.0445, 0.8413], ["O", 0.2729, 0.7225, 0.8943], ["O", 0.838, 0.6292, 0.9615], ["N", 0.6467, 0.3433, 0.855], ["O", 0.1209, 0.5502, 0.785], ["O", 0.2192, 0.8688, 0.7848], ["O", 0.903, 0.6297, 0.8482], ["N", 0.5108, 0.9905, 0.9602], ["N", 0.334, 0.1796, 0.6687], ["Hf", 0.8695, 0.9566, 0.8105], ["O", 0.9974, 0.8527, 0.7109], ["O", 0.4312, 0.7528, 0.8443], ["Si", 0.7001, 0.1363, 0.8106], ["O", 0.3098, 0.1882, 0.8434], ["O", 0.0212, 0.3249, 0.9102], ["N", 0.9414, 0.7136, 0.764], ["O", 0.8282, 0.1886, 0.6656], ["Si", 0.4068, 0.5903, 0.6911], ["Hf", 0.1421, 0.978, 0.9325], ["N", 0.8598, 0.1753, 0.9608], ["O", 0.3484, 0.9877, 0.9091], ["O", 0.3189, 0.6463, 0.6671], ["O", 0.9922, 0.9999, 0.7722], ["O", 0.4609, 0.5376, 0.8524], ["N", 0.143, 0.1712, 0.7209], ["O", 0.7043, 0.778, 0.7813], ["O", 0.5085, 0.968, 0.7394], ["O", 0.6527, 0.5413, 0.8077], ["O", 0.7611, 0.0546, 0.7873], ["Hf", 0.356, 0.8617, 0.704], ["O", 0.4977, 0.5052, 0.9617], ["Si", 0.6697, 0.3232, 0.8926], ["Hf", 0.9958, 0.6824, 0.6885], ["Hf", 0.8095, 0.3206, 0.6955], ["N", 0.6442, 0.1559, 0.9034], ["O", 0.3533, 0.6701, 0.9626], ["O", 0.024, 0.0298, 0.6656], ["O", 0.9584, 0.1444, 0.8354], ["Hf", 0.5649, 0.6782, 0.929], ["Hf", 0.7156, 0.0327, 0.9291], ["O", 0.5123, 0.3613, 0.7508], ["O", 0.4673, 0.7435, 0.7118], ["O", 0.1714, 0.3118, 0.6649]]}, "definitions": "The barrier for holes is the channel's valence edge less the insulator's, and that for electrons is the insulator's conduction edge less the channel's. By our own rule, the glass's valence edge passes over one filled level for every 20 anions, which in oxides usually puts it 0.2 to 0.7 eV under the highest, and with nitrogen can put it further. Its conduction edge passes over up to as many empty levels that are spread over fewer than ten atoms.", "run_times": ["r²SCAN and HSE06 on the channel's crystal (8 atoms): 8 s on 16 vCPUs (Intel Xeon).", "melt, quench and vibrations of the glass with PET-MAD, 6 runs (99 atoms): 924 to 2,653 s each on 4 vCPUs (AMD EPYC, Intel Xeon).", "r²SCAN relaxation of the glass in the DFT code, 6 runs (99 atoms): 152 to 981 s each on 16 vCPUs (AMD EPYC, Intel Xeon).", "levels of the glass in the DFT code, once with HSE06 and twice with dielectric-dependent PBE0, 6 runs (99 atoms): 371 to 793 s each on 16 vCPUs (AMD EPYC, Intel Xeon).", "melt and quench of the insulator on the channel with PET-MAD, 10 runs (278 atoms): 1,328 to 3,536 s each on 16 vCPUs (AMD EPYC).", "r²SCAN relaxation of the stack in the DFT code, 10 runs (374 atoms): 224 to 483 s each on 16 vCPUs (AMD EPYC, Intel Xeon)."]}